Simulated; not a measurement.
{"formula": "BaMg2OsH8", "space_group": "P4_2/mmc", "property": "surface energy and band edges", "of": {"face": "(0 0 1)", "termination": "half a plane of BaH2, with H at 1.01 Å beneath it as cut"}, "method": {"name": "r²SCAN on a slab, with HSE06 for the band edges that are marked so", "program": "dft", "known_error": "In our tests on ten faces, ionisation energies were on average 0.4 eV off in HSE06 and 0.8 in r²SCAN, and up to 1.1 and 1.7 too low (MgO), and seven faces' affinities 0.3 and 0.4 eV off on average, and up to 0.9 and 1.2; the surface energy is untested."}, "notes": ["The cut leaves half of one plane on each side, and a face that ends in a whole plane can have very different values.", "The slab is bare and stoichiometric. A learned potential (PET-OMat) chose its cut and starting positions, from which r²SCAN relaxed it, with its middle held. A reconstruction may have been missed.", "The values leave out spin–orbit coupling.", "The remaining notes are on the crystal's structure and ground state.", "The gap in r²SCAN is typically 20 to 30% too narrow, by our tests."], "structure": {"cell": {"a": 4.964, "c": 10.809}, "sites": [["Ba", "2c", 0, 0.5, 0], ["Mg", "4i", 0, 0.5, 0.3604], ["Os", "2e", 0, 0, 0.25], ["H", "4g", 0, 0, 0.0936], ["H", "4k", 0.2498, 0.5, 0.5], ["H", "8n", 0.2436, 0.2436, 0.25]], "relaxed_in": "r²SCAN", "starting_structure": "a measured one from the Crystallography Open Database", "slab": {"atoms": 96, "thickness_A": 21.6, "surface_cell": {"a": 4.96, "b": 9.93, "gamma": 90.0}}}, "values": {"surface_energy_J_per_m2": 0.6, "ionisation_energy_eV": 4.18, "electron_affinity_eV": 1.66, "ionisation_energy_hse06_eV": 4.67, "electron_affinity_hse06_eV": 1.36, "gap_at_face_eV": 2.52, "tensile_surface_stress_averaged_over_directions_N_per_m": 0.8, "outer_atoms_move_out_from_slab_middle_A": {"Ba": -0.27, "H": 0.01}}, "ground_state": {"method": "r²SCAN", "program": "dft", "energy_above_hull_meV_per_atom": 0, "magnetic_order": "none"}, "notes_on_the_results": {"notes": ["The cut breaks 8.1 Ba–H (2.68 Å) and 8.1 Mg–H (1.95 Å) bonds per nm², besides 16.2 Ba–H (3.22 Å) contacts, for the two new faces together."]}, "run_times": {"this_property": ["The learned potential PET-OMat, first guess at the structure, which DFT may not use (24 atoms): 10 s on 4 vCPUs (AMD EPYC).", "The learned potential PET-OMat, screening and relaxations of candidate slabs, 3 runs (at most 128 atoms): from 1.8 min (1 face) to 8.4 min (12 faces) on 16 vCPUs, summing to 13 min.", "r²SCAN relaxation in a fixed cell, 6 runs (8 k-points, cell with vacuum): from 19 s (48 atoms, 6 steps) to 95 s (120 atoms, 8 steps) on 16 vCPUs (AMD EPYC), summing to 4.7 min.", "r²SCAN single point, 16 runs: from 8 s (48 atoms, 45 k-points) to 3.2 min (120 atoms, 44 k-points, cell with vacuum) on 16 vCPUs, summing to 14 min.", "r²SCAN single point, 3 runs: from 14 s (24 atoms, 70 k-points) to 46 s (48 atoms, 6 k-points, cell with vacuum) on 4 vCPUs, summing to 98 s.", "r²SCAN single point with band energies, 3 runs (cell with vacuum): from 41 s (96 atoms, 15 k-points, bands at 18 k-points) to 2.4 min (120 atoms, 10 k-points, bands at 18 k-points) on 16 vCPUs (AMD EPYC), summing to 4.4 min.", "r²SCAN single point with band energies, 2 runs (24 atoms, bands at 1 k-point): 9 s (36 k-points) and 26 s (75 k-points) on 4 vCPUs.", "HSE06 single point with band energies (24 atoms, 75 k-points, bands at 5 k-points): 24 s on 16 vCPUs (AMD EPYC).", "HSE06 single point, 3 runs (cell with vacuum): from 35 s (48 atoms, 6 k-points) to 89 s (72 atoms, 6 k-points) on 16 vCPUs (AMD EPYC), summing to 3.3 min.", "Together these used 11 vCPU-hours.", "These runs were for 5 cuts of its faces together."]}}